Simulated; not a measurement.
{"formula": "Ca5Zn3", "space_group": "I4/mcm", "property": "phonon spectrum", "method": {"name": "harmonic phonons by finite displacements in r²SCAN", "program": "Our DFT code for the forces and phonopy 4.13 for the interpolation, with our own scripts for the force constants and sums", "known_error": "In our tests of r²SCAN, 11 of 136 crystals with a measured structure had an imaginary mode, and in 7 crystals whose lowest mode was at 20i to 73i cm⁻¹, VASP's lay within 9 cm⁻¹ of it."}, "notes": ["The force constants are from frozen waves at 4 distinct wavevectors, on a superlattice that is at least 15 Å across. The softest waves were calculated again with more k-points.", "The electrons are smeared by 0.15 eV, which weakens any anomaly that comes from the Fermi surface.", "The zone's boundary is listed only where a wave doubles the cell.", "The k-points can move a metal's low modes far: in our tests a denser mesh raised one by half in one metal, and made a large imaginary one real in another.", "The spectrum is that of this magnetic state, and weak moments that the real metal lacks could hide an instability.", "The dispersion's lines are in the reciprocal axes of the conventional cell, and run from Γ up to the wave that doubles the primitive cell. A point with * is interpolated, which is least sure for the lowest branches, and can make a real mode imaginary.", "A negative frequency is an imaginary one.", "Wavevectors q are in the reciprocal axes of the conventional cell."], "caution": "Some of these results are doubtful; see the notes after them.", "structure": {"cell": {"a": 7.784, "c": 15.521}, "sites": [["Ca", "4c", 0, 0, 0], ["Ca", "16l", 0.1735, 0.6735, 0.1471], ["Zn", "4a", 0, 0, 0.25], ["Zn", "8h", 0.3868, 0.8868, 0]], "relaxed_in": "r²SCAN", "starting_structure": "a calculated one from the Materials Project"}, "values": {"has_imaginary_modes": true, "most_imaginary_frequency_cm-1": -34, "most_imaginary_at": "q = (0, 0, 1)", "highest_frequency_cm-1": 186, "optical_frequencies_at_gamma_cm-1": [59, 61, 64, 73, 73, 77, 82, 82, 88, 88, 94, 94, 94, 97, 97, 103, 105, 105, 107, 119, 119, 120, 122, 124, 127, 128, 128, 136, 138, 140, 141, 141, 156, 156, 158, 160, 168, 170, 170, 173, 173, 177, 180, 180, 183], "frequencies_at_zone_boundary_cm-1": {"q = (0, 0, 1)": [-34, 43, 43, 62, 65, 65, 66, 75, 75, 82, 85, 85, 88, 89, 89, 94, 95, 102, 102, 107, 112, 112, 116, 120, 121, 122, 122, 124, 124, 125, 125, 140, 140, 145, 145, 148, 150, 150, 152, 166, 168, 171, 174, 174, 177, 180, 186, 186], "q = (1/2, 1/2, 0)": [39, 48, 51, 56, 64, 67, 67, 70, 70, 74, 76, 84, 88, 90, 93, 94, 97, 97, 98, 102, 106, 113, 114, 116, 121, 127, 128, 130, 130, 132, 133, 136, 137, 142, 142, 145, 149, 153, 155, 163, 168, 170, 173, 178, 179, 180, 182, 186], "q = (1/2, 0, 1/2)": [44, 44, 45, 45, 51, 51, 79, 79, 79, 79, 84, 84, 88, 88, 89, 89, 95, 95, 108, 108, 110, 110, 114, 114, 123, 123, 127, 127, 130, 130, 133, 133, 137, 137, 144, 144, 154, 154, 164, 164, 169, 169, 176, 176, 179, 179, 183, 183]}, "dispersion_cm-1": {"(ζ, 0, 0)": {"ζ = 0": [0, 0, 0, 59, 61, 63, 73, 73, 77, 82, 82, 88, 88, 94, 94, 94, 97, 97, 103, 105, 105, 107, 119, 119, 120, 122, 124, 127, 128, 128, 136, 138, 140, 141, 141, 156, 156, 158, 160, 168, 170, 170, 173, 173, 177, 180, 180, 183], "ζ = 1/2*": [43, 43, 46, 48, 51, 55, 73, 79, 79, 81, 82, 83, 85, 89, 90, 92, 92, 99, 103, 107, 110, 113, 114, 118, 121, 125, 127, 127, 130, 131, 131, 134, 135, 142, 143, 144, 153, 155, 162, 163, 168, 175, 175, 176, 177, 177, 181, 184], "ζ = 1": [-34, 43, 43, 62, 65, 65, 66, 75, 75, 82, 85, 85, 88, 89, 89, 94, 95, 102, 102, 107, 112, 112, 116, 120, 121, 122, 122, 124, 124, 125, 125, 140, 140, 145, 145, 148, 150, 150, 152, 166, 168, 171, 174, 174, 177, 180, 186, 186]}, "(ζ, ζ, 0)": {"ζ = 0": [0, 0, 0, 59, 61, 63, 73, 73, 77, 82, 82, 88, 88, 94, 94, 94, 97, 97, 103, 105, 105, 107, 119, 119, 120, 122, 124, 127, 128, 128, 136, 138, 140, 141, 141, 156, 156, 158, 160, 168, 170, 170, 173, 173, 177, 180, 180, 183], "ζ = 1/4*": [27, 37, 53, 54, 55, 58, 70, 72, 72, 85, 85, 85, 88, 90, 90, 91, 93, 94, 101, 108, 112, 113, 113, 115, 116, 124, 125, 128, 131, 133, 133, 135, 140, 140, 143, 152, 154, 158, 160, 160, 169, 171, 174, 177, 177, 178, 180, 185], "ζ = 1/2": [39, 48, 51, 56, 64, 67, 67, 70, 70, 74, 76, 84, 88, 90, 93, 94, 97, 97, 98, 102, 106, 113, 114, 116, 121, 127, 128, 130, 130, 132, 133, 136, 137, 142, 142, 145, 149, 153, 155, 163, 168, 170, 173, 178, 179, 180, 182, 186]}, "(0, 0, ζ)": {"ζ = 0": [0, 0, 0, 59, 61, 63, 73, 73, 77, 82, 82, 88, 88, 94, 94, 94, 97, 97, 103, 105, 105, 107, 119, 119, 120, 122, 124, 127, 128, 128, 136, 138, 140, 141, 141, 156, 156, 158, 160, 168, 170, 170, 173, 173, 177, 180, 180, 183], "ζ = 1/2*": [16, 27, 27, 38, 66, 72, 72, 79, 79, 79, 81, 84, 84, 92, 92, 94, 100, 100, 100, 107, 110, 110, 118, 118, 119, 122, 123, 125, 126, 126, 129, 136, 140, 146, 146, 147, 156, 157, 157, 163, 167, 167, 176, 176, 177, 182, 183, 183], "ζ = 1": [-34, 43, 43, 62, 65, 65, 66, 75, 75, 82, 85, 85, 88, 89, 89, 94, 95, 102, 102, 107, 112, 112, 116, 120, 121, 122, 122, 124, 124, 125, 125, 140, 140, 145, 145, 148, 150, 150, 152, 166, 168, 171, 174, 174, 177, 180, 186, 186]}}, "density_of_states": {"bin_width_cm-1": 10, "percent_of_modes": [0, 0, 1, 2, 4, 3, 3, 7, 9, 9, 5, 8, 9, 10, 5, 5, 6, 9, 5], "percent_imaginary": 0.2}, "mean_frequency_cm-1": null, "zero_point_energy_meV_per_atom": null, "vibrational_entropy_J_per_K_mol_atoms": null, "isochoric_heat_capacity_J_per_K_mol_atoms": null}, "ground_state": {"method": "r²SCAN", "program": "our DFT code", "energy_above_hull_meV_per_atom": 0, "magnetic_order": "ferromagnetic"}, "notes_on_the_results": {"notes": ["There are imaginary modes at 1 of the 4 wavevectors that were calculated. The lowest calculated mode is 34i cm⁻¹ at the zone-boundary point q = (0, 0, 1). It has 56% of its kinetic energy on Ca and 44% on Zn. Ca moves furthest. So in r²SCAN the crystal would distort at 0 K, but that functional can invent such a mode in a magnetic metal. In our test it gave a stable ferromagnet (hcp Co) a mode of about 250i cm⁻¹ in two codes, where PBEsol has a real one at 266 cm⁻¹.", "The sums over the modes don't count as values, since they need every mode to be real. With every imaginary mode, which is 0.2% of all, taken as a real one of the same size, the sums over the zone give a mean frequency of 117 cm⁻¹, a zero-point energy of 21.7 meV per atom, and at 298 K an entropy of 41.7 and a heat capacity of 24.2 J/(K·mol of atoms).", "The forces are those of its calculated ferromagnetic order at 0 K.", "The remaining notes are on the crystal's structure and ground state.", "DFT often gives a metal weak moments that the real one lacks, so this one's may not be real."]}, "run_times": {"this_property": ["Our DFT code, r²SCAN single point, 37 runs (spin-polarised): from 82 s (16 atoms, 256 k-points) to 33 min (32 atoms, 128 k-points) on 16 vCPUs, summing to 12 h.", "Our DFT code, r²SCAN single point, 4 runs (32 atoms, 300 k-points, spin-polarised): 22 to 33 min each on 32 vCPUs, summing to 1.7 h.", "phonopy, phonon spectrum and thermal properties from given force constants (16 atoms): 2 s on 4 vCPUs (Intel Xeon).", "phonopy, phonon density of states from given force constants (16 atoms): 1 s on 4 vCPUs (Intel Xeon).", "phonopy, phonon dispersion from given force constants (16 atoms): 2 s on 4 vCPUs (Intel Xeon).", "Together these used 252 vCPU-hours."]}}